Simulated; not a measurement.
{"formula": "YbCoC2", "space_group": "Amm2", "property": "relaxed structure and formation energy", "method": {"name": "r²SCAN", "program": "our DFT code", "known_error": "On magnetic metals in our tests, it missed measured formation enthalpies by 0.08 eV per atom and volumes by 2% on average."}, "notes": ["The values with spin–orbit coupling rest on a further run, with no atom moved and the spins started along c. All the others leave it out. In our tests on six compounds, our DFT code and VASP differed by 0.01 eV per atom on average in the coupling's effect on the formation energy.", "The hull is built from a list of measured and predicted phases of these elements, in the same method. Most of those were relaxed by a learned potential and then loosely by DFT, which in a few left the potential's cell as it was.", "In our tests the cohesive energies of 22 transition metals missed by 0.4 eV per atom on average, and a compound carries its elements' errors in proportion.", "The states at the Fermi level are averaged over about 0.1 eV.", "r²SCAN binds trivalent Yb too weakly, by about 0.6 eV for each Yb atom beyond its usual error, and divalent YbCl₂ by 0.4, in our tests against measurement. It also puts Yb's filled 4f levels too high, which narrows the gap of a compound of divalent Yb or closes it. r²SCAN puts the magnetic metals Cr, Fe and Co too low in energy beside many of their compounds, so one that has been made can seem unstable, most of all where that element is among its competing phases. In our tests, the formation energies of CoSb, Co₂P, Zr₂Co, HfCo₂, FeGe, FeSi and Cr₃Si lay about 0.1 to 0.2 eV per atom above measured ones, but those of Pt's alloys with Cr or Fe (CrPt₃, FePt, FePt₃ and Fe₃Pt) lay about as far below.", "r²SCAN can give a metal moments that are too large, or that the real one lacks, and can choose the wrong order."], "structure": {"cell": {"a": 3.562, "b": 4.468, "c": 5.877}, "sites": [["Yb", "2a", 0, 0, 0], ["Co", "2b", 0.5, 0, 0.387], ["C", "4e", 0.5, 0.1539, 0.6978]], "relaxed_in": "r²SCAN", "before_relaxation": {"source": "a calculated one from the Materials Project", "space_group": "Amm2", "cell": {"a": 3.745, "b": 4.495, "c": 5.831}, "sites": [["Yb", "2a", 0, 0, 0], ["Co", "2b", 0.5, 0, 0.3805], ["C", "4e", 0.5, 0.151, 0.7008]]}}, "values": {"formation_energy_eV_per_atom": -0.277, "energy_above_hull_meV_per_atom": 0, "cohesive_energy_eV_per_atom": 5.77, "band_gap_eV": 0.0, "states_at_fermi_level_per_eV_per_atom": 0.44, "unenhanced_sommerfeld_coefficient_mJ_per_K2_per_mol_of_atoms": 1.04, "density_g_per_cm3": 9.09, "volume_Å3_per_atom": 11.69, "magnetic_order": "ferromagnetic", "kind_of_order_is_decided_in_this_method": true, "net_moment_μB_per_formula_unit": 0.92, "formation_energy_with_spin_orbit_eV_per_atom": -0.295, "band_gap_with_spin_orbit_eV": 0.0, "states_at_fermi_level_with_spin_orbit_per_eV_per_atom": 0.57, "dimensions_of_bonding": 3, "is_polar": true, "nearest_neighbours_Å": {"C–C": 1.37, "Co–C": 1.9, "Yb–C": 2.61}, "neighbours": {"Yb": "8 C (4 at 2.61 and 4 at 2.63 Å) and 6 Co (2 at 2.89 and 4 at 2.93 Å)", "Co": "4 C (2 at 1.90 and 2 at 1.95 Å) and 6 Yb (2 at 2.89 and 4 at 2.93 Å)", "C": "1 C at 1.37 Å, 2 Co at 1.90 and 1.95 Å and 4 Yb (2 at 2.61 and 2 at 2.63 Å)"}, "shortest_distances_of_other_pairs_Å": {"Yb–Yb": 3.56, "Co–Co": 3.56}, "lowest_mixture_of_other_formulas": [{"formula": "Yb2CoC4", "space_group": "Ibam", "share_of_atoms": 0.875, "formation_energy_eV_per_atom": -0.261, "structure_is_by_analogy": true}, {"formula": "Co", "share_of_atoms": 0.125}], "energy_above_that_mixture_meV_per_atom": -49}, "measured": ["The measured magnetic order of its Yb atoms is antiferromagnetic, at 1.3 K, by neutron diffraction, on a powder (Salamatin et al., arXiv:2003.11601, 2020).", "The measured ordered moment of its Yb atoms is 1.32 μB, the amplitude of a sine-wave modulation, at 1.3 K, by neutron diffraction, on a powder (Salamatin et al., arXiv:2003.11601, 2020). In Yb the orbital moment adds to the spin and is the larger, so the measured moment can't be compared with a calculated spin, and any nearness of the two is chance.", "The measured Néel temperature of its Yb atoms is 25.6 K, by magnetic susceptibility, on a polycrystal (Salamatin et al., arXiv:2003.11601, 2020).", "The measured effective moment of the f ion is 4.31 μB, fitted from 28 to 300 K, from a modified Curie–Weiss fit, on a polycrystal (Salamatin et al., arXiv:2003.11601, 2020).", "A real order can be non-collinear, or repeat over a longer distance than any of the few arrangements that are calculated.", "An ordered moment that is measured by neutrons includes the orbital part, and in an antiferromagnet is lowered by zero-point fluctuations of the spins, while a calculated one is the spin within a sphere."], "notes_on_the_results": {"notes": ["DFT reaches this structure both by itself and after a learned potential has taken the relaxation's first steps. No distortion of lower symmetry was looked for, except any that an order of spins or orbitals brings, so the crystal may be unstable against one.", "Through its 8 C, Yb shares faces with 2 Yb, edges with 4 Yb and 8 Co, and corners with 8 Yb. Through its 4 C, Co shares edges with 8 Yb, and corners with 4 Co (Co–C–Co 146°).", "The formation energy is relative to fcc Yb, ferromagnetic fcc Co (lower in r²SCAN than its usual form) and graphite.", "Another structure of this formula, one built by analogy with a form of SmCoC₂, in space group Cc, lies 3 meV per atom below the crystal, which counts as a tie, and has nearly the same volume.", "The relaxed crystal is itself among the listed phases, one from the Materials Project, and the Materials Project or the COD lists a sample in its space group."]}, "run_times": {"relaxation_and_ground_state": ["Our DFT code, r²SCAN single point, 9 runs: from 14 s (4 atoms, 972 k-points, light settings) to 72 s (8 atoms, 576 k-points, spin-polarised, light settings) on 4 vCPUs (AMD EPYC), summing to 6.4 min.", "Our DFT code, r²SCAN single point, 7 runs (spin-polarised): from 31 s (8 atoms, 576 k-points, light settings) to 7.0 min (8 atoms, 2,496 k-points) on 16 vCPUs (AMD EPYC), summing to 15 min.", "Our DFT code, r²SCAN relaxation, 4 runs (spin-polarised): from 83 s (4 atoms, 900 k-points, 8 steps) to 21 min (8 atoms, 2,496 k-points, 5 steps) on 16 vCPUs (AMD EPYC), summing to 27 min.", "Our DFT code, r²SCAN relaxation (4 atoms, 288 k-points, spin-polarised, 7 steps): 1.9 min on 4 vCPUs (AMD EPYC).", "Our DFT code, r²SCAN single point with band energies (4 atoms, 4,992 k-points, bands at 672 k-points, spin-polarised): 53 s on 16 vCPUs (AMD EPYC).", "Our DFT code, r²SCAN single point with density of states (4 atoms, 16×16×16 k-mesh, spin-polarised): 87 s on 16 vCPUs (AMD EPYC).", "Our DFT code, r²SCAN+SOC single point with density of states (4 atoms, 16×16×16 k-mesh): 5.6 min on 16 vCPUs (AMD EPYC).", "Together these used 14 vCPU-hours."]}}